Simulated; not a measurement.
{"formula": "Ba3Pd4Ge2", "space_group": "C2/m", "property": "optical response and colour of a metal", "method": {"name": "r²SCAN", "program": "dft", "known_error": "In our tests on 21 metals, its reflectance near 633 nm missed the measured one by 4 percentage points in the median, but by 19 to 28 in copper, TiN and AuAl₂, and in an earlier test by 38 in VN."}, "notes": ["The spectrum is that of independent particles, without local fields or spin–orbit coupling. The free electrons' damping isn't calculated, but taken as 0.1 eV. The transitions between bands are smeared by 0.1 eV, and their lifetimes, which would smooth peaks and dips, are left out.", "A reflectance is a flat surface's at normal incidence, and the colour is that of its mirror reflection in daylight. They and ε are means over polarisations. The film is free-standing and has that mean ε, and the sunlight is AM1.5G. The sphere is far smaller than the wavelength, and a value for a range is a mean over photon energy.", "The lowest plasmon is taken as the first energy at which ε₁ rises through zero with an ε₂ under 2, or under 5 if that zero is sharp. The strongest peak of energy loss can lie far higher. Over 8 eV ε₁ often grazes zero, so the plasmon can be many eV wide, and another zero could have counted. Its energy hasn't been tested against measurement."], "values": {"unscreened_plasma_energy_of_free_electrons_eV": 3.22, "least_unscreened_plasma_energy_over_polarisations_eV": 1.23, "polarisation_of_plasmon_and_onset": "in the direction in which the crystal conducts best", "lowest_plasmon_eV": 9.93, "interband_onset_eV": null, "reflectance_percent": {"450 nm": 39, "550 nm": 48, "633 nm": 48, "650 nm": 49}, "permittivity_at_633_nm": {"ε1": 0.22, "ε2": 11}, "interband_ε2": {"0.5 eV": 47, "0.75 eV": 26, "1 eV": 21, "1.25 eV": 23, "1.5 eV": 15, "2 eV": 11, "3 eV": 7.5, "5 eV": 5.8}, "colour_CIELAB": {"L*": 74, "a*": -3, "b*": 8, "C*": 9}, "sunlight_absorbed_by_an_opaque_piece_percent": 47, "daylight_through_a_10_nm_film_percent": 38, "width_of_hyperbolic_range_eV": 0.48, "absorption_of_a_small_sphere_in_water_um2_per_um3": {"400 to 700 nm": 24, "700 to 1350 nm": 6.2}, "mean_interband_ε2_from_800_to_2500_nm": 24}, "structure": {"cell": {"a": 11.535, "b": 4.494, "c": 8.939, "beta": 103.14}, "sites": [["Ba", "2a", 0, 0, 0], ["Ba", "4i", 0.3793, 0, 0.6117], ["Pd", "4i", 0.091, 0, 0.6471], ["Pd", "4i", 0.2637, 0, 0.9156], ["Ge", "4i", 0.317, 0, 0.2089]], "relaxed_in": "r²SCAN", "starting_structure": "a calculated one from the Alexandria database"}, "ground_state": {"method": "r²SCAN", "program": "dft", "energy_above_hull_meV_per_atom": 95, "magnetic_order": "none"}, "notes_on_the_results": {"notes": ["The free electrons' plasma energy is 3.22 eV (4.5 along b, 3.0 at 34° from c and 1.2 at 21° from a). The plasmon is given for light polarised in the direction in which the crystal conducts best. That polarisation's ε₁ first rises through zero at 3.25 eV, but with an ε₂ of 6.5 that is too damped to count as a plasmon. The lowest zero that is sharp, or has little loss, is the plasmon at 9.93 eV.", "For light polarised in the direction in which the crystal conducts best, the ε₂ of the transitions between bands is already over 1 at 0.3 eV, the lowest energy that is looked at, so no onset is given. A clear window, in which it stays under 1 just above the plasmon, is looked for only where the plasmon lies under 5 eV.", "At 633 nm, by axis, ε is −4.1 + 10i along b, −3.5 + 11i at 35° from c and 8.3 + 12i at 22° from a. Depending on the polarisation, the reflectance runs from 40 to 53%, a contrast of 13 points.", "The absorption of a small sphere of it in water has no strong, clear peak between 0.5 and 5 eV, but rises to 77 μm² per μm³ by 5 eV. The sphere's plasmon needs ε₁ near −3.5 and a small ε₂.", "From 0.55 eV to 1.03 eV the crystal is hyperbolic: ε₁ is negative for one polarisation and positive for another, and in both larger in size than ε₂. The loss matters least at 0.88 eV, where ε is −42 + 26i along b and 18 + 11i at 25° from a. Its lower end is set by the positive ε₁, and just beyond it ε is 9.8 + 9.8i at 19° from a. Its upper end is set by the positive ε₁, and just beyond it ε is 16 + 16i at 31° from a."]}, "run_times": {"this_property": ["r²SCAN single point with independent-particle optics (9 atoms, 288 k-points, 144-point k-mesh for the optics, 164 bands, k·p interpolation between the k-points): 2.8 min on 4 vCPUs (Intel Xeon)."]}}